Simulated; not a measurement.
{"formula": "Y7Ir2Bi2", "space_group": "Imm2", "property": "orbital make-up of the electronic states", "method": {"name": "r²SCAN, with Löwdin's projections of the states", "program": "our DFT code", "known_error": "In our tests on 61 crystals, our DFT code and VASP agreed within 0.05 eV on a centre and 1 point on a share nine times in ten, but another choice of orbitals often changes a share by 10 to 60% of itself, and typically moves a centre by 0.1 eV, or by 0.3 for an early metal's d and 0.7 for a metal's p."}, "notes": ["Our DFT code projects the states on free atoms' orbitals, made orthogonal by Löwdin's method, and our own script averages over energy, so counts and shares are approximate.", "A shell's centre is the mean energy of the middle 80% of its filled states, over all its element's atoms, and its marks are the means around their 10% and 90% points. Its count includes its share of the bonds, so a formally empty shell has one too.", "Energies are from the Fermi level, and states are counted down to −12 eV, or −17 for Y 4d, Bi 6s and Bi 6p. A shell may have gaps between its marks, so its centre is a mean and needn't be a level. Weight in a distant band can pull a mark far out, and the centre too.", "Densities of states are of both spins, and are converged to about 5%, except beside narrow peaks and in dips. Those at the Fermi level are averaged over about 0.1 eV, so beside a steep edge they take in its tail.", "The rest of the states lies in shells that aren't named, such as most elements' outer s, or in no orbital, as between the atoms. Most metals' empty p shells aren't projected on, so their neighbours' counts and shares take in part of that weight.", "The d shell of Y is wide enough to take in part of the neighbours' states, so its weight in the filled states and at the Fermi level can be too high.", "These states are calculated without spin–orbit coupling, which would split Bi 6p and Ir 5d.", "The remaining notes are on the crystal's structure and ground state.", "r²SCAN can give a metal moments that are too large, or that the real one lacks, and can choose the wrong order."], "structure": {"cell": {"a": 4.036, "b": 15.979, "c": 9.439}, "sites": [["Y", "2a", 0, 0, 0], ["Y", "4d", 0, 0.1286, 0.411], ["Y", "4d", 0, 0.3125, 0.6212], ["Y", "4d", 0, 0.3532, 0.2611], ["Ir", "4d", 0, 0.2416, 0.9248], ["Bi", "2a", 0, 0, 0.6652], ["Bi", "2b", 0, 0.5, 0.7543]], "relaxed_in": "r²SCAN", "starting_structure": "a calculated one from the Alexandria database"}, "values": {"filled_shells": {"Y 4d": {"electrons_per_atom": 2.0, "centre_eV": -1.87, "lower_mark_eV": -4.2, "upper_mark_eV": -0.2}, "Ir 5d": {"electrons_per_atom": 8.1, "centre_eV": -2.49, "lower_mark_eV": -3.1, "upper_mark_eV": -1.8}, "Bi 6s": {"electrons_per_atom": 1.6, "centre_eV": -10.95, "lower_mark_eV": -11.3, "upper_mark_eV": -9.4}, "Bi 6p": {"electrons_per_atom": 3.9, "centre_eV": -2.45, "lower_mark_eV": -3.8, "upper_mark_eV": -0.7}}, "states_at_the_fermi_level_per_eV_per_atom": 0.49, "mean_states_per_eV_per_atom_in_ranges_from_the_fermi_level": {"−1.5 to 0 eV": 0.62, "−0.3 to 0 eV": 0.86, "0 to 0.3 eV": 0.51, "0 to 1.5 eV": 0.79}, "shares_at_the_fermi_level_percent": {"Y 4d": 66, "Bi 6p": 9, "Ir 5d": 5, "the rest": 19}, "states_at_the_fermi_level_per_eV_per_atom_of_its_element": {"Y 4d": 0.51, "Ir 5d": 0.15, "Bi 6s": 0.009, "Bi 6p": 0.25}}, "ground_state": {"method": "r²SCAN", "program": "our DFT code", "energy_above_hull_meV_per_atom": 78, "magnetic_order": "ferromagnetic"}, "notes_on_the_results": {"notes": ["Within 1.5 eV of the Fermi level the density of states, per eV and atom and averaged over about 0.1 eV, is highest (1.01) at the upper end of that range. Within 1.5 eV of the Fermi level it is lowest (0.24) at −1.45 eV."]}, "run_times": {"this_property": ["Our DFT code, r²SCAN single point with density of states (11 atoms, 9×9×9 k-mesh, 17×17×17 k-mesh for the density of states, spin-polarised): 8.1 min on 16 vCPUs (AMD EPYC)."]}}